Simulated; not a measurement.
{"formula": "BaClF", "space_group": "P4/nmm", "property": "relaxed structure and ground state", "method": {"name": "PBE+D3", "program": "dft", "in_general": "The crystal is relaxed with density functional theory in a plane-wave PAW code, using PBE+D3, with spin. That is PBE, a GGA functional, with the D3(BJ) correction for dispersion forces. DFT starts from a learned potential's guess (PET-MAD or PET-OMat) where that lies near the starting structure, and from the starting structure too where the guess goes far. A few collinear magnetic orders are tried wherever a moment survives, and the relaxation keeps the starting symmetry unless such an order lowers it. All this is at 0 K, for perfectly ordered crystals, without zero-point energy, spin–orbit coupling or a Hubbard U."}, "structure": {"origin_choice": 2, "cell": {"a": 4.385, "c": 7.255}, "sites": [["Ba", "2c", 0.25, 0.25, 0.206], ["Cl", "2c", 0.25, 0.25, 0.6459], ["F", "2a", 0.75, 0.25, 0]], "relaxed_in": "PBE+D3", "starting_structure": "a measured one from the Crystallography Open Database", "before_relaxation": {"space_group": "P4/nmm", "origin_choice": 2, "cell": {"a": 4.394, "c": 7.225}, "sites": [["Ba", "2c", 0.25, 0.25, 0.2049], ["Cl", "2c", 0.25, 0.25, 0.6472], ["F", "2a", 0.75, 0.25, 0]]}}, "values": {"volume_Å3_per_atom": 23.25, "density_g_per_cm3": 4.57, "formation_energy_eV_per_atom": -3.42, "band_gap_eV": 5.41, "least_direct_gap_eV": 5.41, "magnetic_order": "none"}, "measured": ["Measured at an unlisted temperature: a = 4.394 Å and c = 7.225 Å (Sauvage, Acta Crystallographica B, 1974; COD 9013891). The relaxed volume is the same. In the measured cell, the relaxed fractional coordinates put every atom within 0.01 Å of its measured place."], "notes_on_the_results": {"notes": ["Relaxed BaClF: space group P4/nmm, 6 atoms in the primitive cell, 23.25 Å³ per atom, 4.57 g/cm³", "Neighbours: Ba has 4 F at 2.65 Å and 5 Cl (1 at 3.19 and 4 at 3.28 Å) [1 more Cl at 4.06 Å]. Cl has 5 Ba (1 at 3.19 and 4 at 3.28 Å). F has 4 Ba at 2.65 Å.", "Formation energy: −3.420 eV per atom, from bcc Ba (space group Im-3m), Cl₂ molecules and F₂ molecules.", "Magnetism: no moments survive from a start with parallel spins.", "Band gap (PBE+D3): 5.41 eV, direct, at Γ."]}, "run_times": {"this_calculation": ["PBE+D3 single point, 2 runs (6 atoms): 3 s (64 k-points, spin-polarised) and 3 s (294 k-points) on 4 vCPUs (AMD EPYC).", "PBE+D3 relaxation (6 atoms, 64 k-points, 5 steps): 5 s on 4 vCPUs (AMD EPYC).", "PBE+D3 single point with band energies, 2 runs (6 atoms, 64 k-points): 1 s (bands at 3 k-points) and 3 s (bands at 63 k-points) on 4 vCPUs (AMD EPYC).", "s-dftd3, D3 dispersion energies at several volumes (6 atoms): 1 s on 4 vCPUs (AMD EPYC).", "Together these used 64 vCPU-seconds."]}}